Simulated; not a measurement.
{"formula": "Li3VO4", "space_group": "Pmn2_1", "property": "core-level shift in X-ray photoemission", "of": {"line": "Li 1s", "reference": "lithium, in space group 229"}, "method": {"name": "r²SCAN without spin–orbit coupling, with a core electron taken out of one atom in a supercell of 64 atoms, and the valence electrons relaxed (ΔSCF). Our own script subtracts the reference crystal's result", "program": "VASP 6.6.1, with our DFT code and pydefect 0.10.1 for a charged supercell's images", "known_error": "In our tests on 16 lines of oxides with a gap, 11 shifts were 0.4 to 1.5 eV above the measured ones, by 1.1 on average, and the others, which were Ti's and those of the narrow-gap Bi₂O₂Se, were up to 0.8 below them."}, "notes": ["The hole leaves the supercell charged. The screening part includes a correction of +0.78 eV for its periodic images, with the electrons' permittivity of 3.0 to 3.1 that our DFT code gives in r²SCAN.", "Counted from the valence band's top, as the known error's measurements of such crystals are too, a shift tells as much of that top as of the atom's charge. Counted from the Fermi level, as most spectra are, the line would lie higher by up to that top's real distance from the conduction band. The top is r²SCAN's, whose error differs between kinds of state, so a small shift between two crystals with unlike tops may be the functional's.", "The sites of Li are numbered as the structure lists them, and a value without a site is the mean over its atoms.", "A positive shift is a higher binding energy than the reference's. The initial-state part is from the level's depth in the ground state, and the screening part is positive where the hole is screened less well than in the reference. Satellites, vibrations and surfaces are left out.", "The level's depth is from the crystal's own cell, and the screening part from two runs of the supercell with the same settings, with the hole and without. There the hole's atom is a species of its own, and the others may have softer PAW files.", "The reference was calculated at its measured structure.", "The remaining notes are on the crystal's structure and ground state.", "In a chromate or an alkali metal's vanadate, the gap in r²SCAN can be too wide, as four were by 15 to 23% in our tests."], "values": {"binding_energy_from_the_valence_band_top_eV": 51.96, "binding_energy_shift_eV": -2.74, "initial_state_part_eV": -5.2, "screening_part_eV": 2.45, "binding_energy_from_the_valence_band_top_by_site_eV": {"Li1": 52.09, "Li2": 51.89}, "binding_energy_shift_by_site_eV": {"Li1": -2.61, "Li2": -2.81}, "initial_state_part_by_site_eV": {"Li1": -5.09, "Li2": -5.25}, "screening_part_by_site_eV": {"Li1": 2.48, "Li2": 2.44}, "counted_from": "the valence band's top", "reference_counted_from": "the Fermi level"}, "structure": {"cell": {"a": 6.286, "b": 5.413, "c": 4.923}, "sites": [["Li", "2a", 0, 0.1675, 0], ["Li", "4b", 0.2475, 0.3322, 0.4996], ["V", "2a", 0, 0.8303, 0.4907], ["O", "2a", 0, 0.1313, 0.5988], ["O", "2a", 0, 0.8274, 0.1436], ["O", "4b", 0.2247, 0.6802, 0.6005]], "relaxed_in": "r²SCAN", "starting_structure": "a measured one from the Crystallography Open Database"}, "ground_state": {"method": "r²SCAN", "program": "our DFT code", "energy_above_hull_meV_per_atom": 0, "magnetic_order": "none"}, "run_times": {"this_property": ["Our DFT code, r²SCAN DFPT permittivity and Born charges with their ground state (16 atoms, 72 k-points, further k-points of its own for the field's response): 24 s on 4 vCPUs (Intel Xeon Platinum 8488C).", "pydefect, image-charge correction: 1 s on 4 vCPUs (AMD EPYC).", "Its runs, timed or not, include those on its reference."]}}